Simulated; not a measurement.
{"material": "TiH₂ on GaN(10-10)", "family": "contacts to nitride semiconductors", "design": {"semiconductor": "GaN", "face": "(10-10)", "contact": "TiH2"}, "name": "TiH₂ on GaN(10-10)", "semiconductor": "GaN", "semiconductor_face": "(10-10)", "contact": "TiH2", "contact_structure": "relaxed from COD 2310984", "contact_space_group": "I4/mmm", "spin": "none, so any magnetic order is left out", "terminating_element": null, "segregated_element": null, "method": "Periodic cells of alternating semiconductor and contact, each with two interfaces and its own orientation of the contact, which takes the strain. The learned potential PET-MAD chose each cell's endings and arrangement. Our DFT code then relaxed all but the semiconductor's middle in r²SCAN (PAW, 480 eV). A barrier joins r²SCAN's Fermi level to the bulk's HSE06 band edges through the electrostatic potential in that middle, with spin–orbit coupling in the valence edge. It and the interface energy are means of the cell's two interfaces. The interface energy is against the bulk semiconductor and the strained contact, whose strain energy is the learned potential's, at the chemical potentials given, which are in the middle of any range that is left free, and against the pure element for any added atoms. That with no reservoir has each cell at the potentials that favour it least, of those that the two crystals allow. A relaxation has settled once its forces are under 0.12 eV/Å and the next step promises under 0.03 eV, or once they are under 0.35 eV/Å and two steps have gained under 0.03 eV.", "check_against_measurements": {"summary": "This method failed its comparison with measurements on such contacts. Against published electron barriers of 13 contacts on GaN and AlN, it was 1.16 eV off (root mean square), though studies of n-type and p-type layers differ by more than that among themselves. Within one study, the difference between two contacts was 1.00 eV off, which is worse than the 0.42 eV of predicting none. AlGaN₂, BN, most compounds and interface energies are unchecked. That comparison came before the search was made to favour stoichiometric faces, and a rerun of most of its cases was still worse than predicting none. The calculated gaps of GaN and AlN are 3.15 and 5.61 eV, against a measured 3.43 (Liu et al., MRS Proceedings) and 6.02 (Physical Review B 82, 075208, 2010). So these values are this method's, and aren't known to be a real contact's.", "properties": {}}, "notes": ["every interface is clean and at 0 K; the search lets the outer 3 to 4 Å of each crystal mix, which for a reactive metal can take up most or all of the contact, as that may be only 11 Å thick", "the search is short and can miss the lowest arrangement, and the barriers have no image lowering or band bending", "the k-mesh is shifted to leave out the zone's centre, so states at a band's very edge aren't sampled; a negative barrier means that the Fermi level lies in the band, and its size is rough", "VASP supplied the band edges' small steps from the k-mesh to the true extrema, and the spin–orbit shift", "in choosing the cells, any more or less N than a stoichiometric face has was priced at whichever end of the semiconductor's range of chemical potentials favours it least"], "caution": "Some of these results are doubtful; see the notes after them.", "electron_barrier_eV": 0.5, "hole_barrier_eV": 2.66, "hse06_band_gap_eV": 3.15, "interface_energy_J_per_m2": -0.53, "interface_energy_with_no_reservoir_J_per_m2": 0.93, "values_are": "means over the cells", "cells_without_a_result": 0, "barrier_standard_error_eV": 0.19, "barrier_standard_error_is": "from the 0.27 eV by which such a contact's cells usually scatter", "chemical_potentials_against_the_elements_eV": {"Ga": -0.65, "N": -0.65, "Ti": -0.82, "H": -0.41}, "cells": [{"contact_face": "(101)", "contact_strains_percent": [-0.2, -1.2], "area_angstrom2": 33.1, "formula": "H40Ga29N35Ti24", "electron_barrier_eV": 0.33, "hole_barrier_eV": 2.82, "interface_energy_J_per_m2": -0.81, "rough_electron_barriers_at_the_semiconductors_upper_and_lower_faces_from_the_field_in_its_middle_eV": [0.08, 0.58], "k_mesh": [6, 6, 1], "largest_force_eV_per_angstrom": 0.094, "relaxation_settled": true, "thickest_mixed_layer_angstrom": 0.9, "contact_atoms": 64, "contact_atoms_over_3.6_angstrom_from_the_semiconductors": 34, "structure_from_the_learned_potential": {"lattice_angstrom": [[3.188, 5.194, 0.0], [-3.188, 5.194, 0.0], [1.617, -0.573, 36.446]], "species": ["H", "H", "H", "H", "Ti", "Ti", "Ti", "Ti", "H", "H", "H", "H", "H", "H", "H", "N", "Ti", "Ti", "Ti", "Ti", "H", "N", "N", "N", "N", "Ga", "Ga", "Ga", "Ga", "N", "N", "N", "N", "Ga", "Ga", "N", "N", "Ga", "Ga", "Ga", "N", "Ga", "N", "Ga", "N", "Ga", "N", "Ga", "N", "Ga", "N", "Ga", "N", "Ga", "N", "Ga", "N", "Ga", "N", "Ga", "N", "Ga", "N", "Ga", "N", "Ga", "N", "Ga", "N", "Ga", "N", "Ga", "Ga", "N", "N", "N", "Ga", "N", "Ga", "Ga", "N", "Ti", "N", "N", "N", "Ti", "Ti", "Ti", "H", "H", "H", "H", "H", "H", "H", "H", "Ti", "Ti", "Ti", "Ti", "H", "H", "H", "H", "H", "H", "H", "H", "Ti", "Ti", "Ti", "Ti", "H", "H", "H", "H", "H", "H", "H", "H", "Ti", "Ti", "Ti", "Ti", "H", "H", "H", "H"], "cartesian_positions_angstrom": [[-0.003, 9.103, -16.072], [1.637, 6.558, -16.022], [-1.64, 6.558, -16.02], [-0.004, 3.958, -16.027], [1.631, 4.757, -15.431], [-1.639, 4.758, -15.43], [-0.0, 7.331, -15.39], [-0.002, 2.26, -15.21], [-0.0, 5.54, -14.845], [1.672, 3.004, -14.801], [-1.674, 3.005, -14.799], [-0.002, 0.442, -14.766], [1.714, 4.539, -13.584], [-1.716, 4.541, -13.583], [0.002, 7.235, -13.33], [-0.0, 2.616, -13.027], [0.002, 5.355, -13.025], [0.002, 0.464, -12.9], [1.501, 7.882, -12.109], [-1.504, 7.884, -12.107], [0.001, 9.076, -12.1], [-1.517, 5.974, -11.812], [1.516, 5.97, -11.812], [1.58, 3.242, -10.18], [-1.583, 3.242, -10.181], [1.583, 5.198, -10.04], [-1.584, 5.198, -10.04], [-0.001, 2.582, -9.21], [-0.0, 7.788, -9.21], [-0.001, 0.63, -9.172], [-0.001, 5.833, -9.148], [-0.001, 8.423, -7.386], [-0.001, 3.224, -7.386], [-0.0, 10.378, -7.319], [-0.0, 5.181, -7.309], [1.595, 5.827, -6.427], [-1.596, 5.827, -6.427], [1.594, 7.781, -6.439], [-1.594, 7.781, -6.439], [1.595, 5.192, -4.579], [1.594, 3.237, -4.614], [-1.595, 5.192, -4.579], [-1.595, 3.237, -4.614], [0.0, 2.599, -3.682], [0.0, 0.642, -3.682], [0.0, 7.792, -3.682], [0.0, 5.836, -3.682], [0.0, 0.002, -1.841], [0.0, 8.433, -1.841], [0.0, 5.196, -1.841], [0.0, 3.239, -1.841], [1.594, 2.599, -0.92], [-1.594, 5.836, -0.92], [-1.594, 2.599, -0.92], [1.594, 5.836, -0.92], [-1.594, 5.196, 0.92], [-1.594, 3.239, 0.92], [1.594, 5.196, 0.92], [1.594, 3.239, 0.92], [0.0, 7.792, 1.841], [0.0, 5.836, 1.841], [0.0, 2.599, 1.841], [0.0, 0.642, 1.841], [0.0, 5.196, 3.682], [0.0, 3.239, 3.682], [0.0, 0.002, 3.682], [0.0, 8.433, 3.682], [-1.578, 2.6, 4.592], [1.581, 5.84, 4.594], [1.578, 2.6, 4.592], [-1.582, 5.84, 4.593], [1.553, 5.188, 6.386], [-1.552, 5.188, 6.386], [-1.532, 3.235, 6.509], [1.534, 3.235, 6.509], [0.0, 0.616, 7.198], [0.001, 7.789, 7.229], [0.001, 5.853, 7.38], [0.002, 2.566, 7.582], [0.0, 10.044, 8.784], [0.002, 8.135, 9.269], [0.001, 6.155, 9.354], [0.002, 2.792, 9.588], [1.692, 5.385, 9.839], [-1.694, 5.384, 9.843], [-1.491, 3.608, 10.673], [1.494, 3.617, 10.686], [0.006, 1.115, 10.943], [0.001, 4.491, 11.473], [-1.52, 7.087, 11.508], [1.525, 7.082, 11.51], [-0.004, 9.581, 11.507], [-1.591, 3.661, 12.654], [1.605, 3.661, 12.658], [0.006, 6.236, 12.768], [0.008, 1.055, 12.793], [0.006, 4.469, 13.334], [0.008, 9.663, 13.359], [1.579, 7.086, 13.36], [-1.565, 7.086, 13.361], [1.602, 5.292, 14.016], [-1.585, 5.292, 14.015], [0.009, 7.91, 14.03], [0.008, 2.7, 14.023], [1.601, 7.025, 15.289], [0.01, 9.624, 15.284], [0.011, 4.429, 15.274], [-1.581, 7.026, 15.289], [0.009, 7.854, 15.937], [1.603, 5.255, 15.934], [-1.583, 5.256, 15.929], [0.012, 2.657, 15.933], [-1.582, 3.479, 16.578], [0.013, 0.88, 16.592], [0.01, 6.076, 16.592], [1.606, 3.479, 16.593], [0.012, 7.793, 17.85], [1.608, 5.198, 17.858], [-1.579, 5.201, 17.85], [0.018, 2.599, 17.849], [1.608, 3.411, 18.514], [0.005, 6.031, 18.513], [0.024, 0.837, 18.511], [-1.579, 3.419, 18.484], [0.02, 9.441, 19.116], [1.611, 6.838, 19.16], [-1.579, 6.848, 19.228], [0.012, 4.248, 19.117]]}, "structure_relaxed_in_r2scan": {"lattice_angstrom": [[3.188, 5.194, 0.0], [-3.188, 5.194, 0.0], [1.601, -0.534, 36.372]], "species": ["H", "H", "H", "H", "Ti", "Ti", "Ti", "Ti", "H", "H", "H", "H", "H", "H", "H", "N", "Ti", "Ti", "Ti", "Ti", "H", "N", "N", "N", "N", "Ga", "Ga", "Ga", "Ga", "N", "N", "N", "N", "Ga", "Ga", "N", "N", "Ga", "Ga", "Ga", "N", "Ga", "N", "Ga", "N", "Ga", "N", "Ga", "N", "Ga", "N", "Ga", "N", "Ga", "N", "Ga", "N", "Ga", "N", "Ga", "N", "Ga", "N", "Ga", "N", "Ga", "N", "Ga", "N", "Ga", "N", "Ga", "Ga", "N", "N", "N", "Ga", "N", "Ga", "Ga", "N", "Ti", "N", "N", "N", "Ti", "Ti", "Ti", "H", "H", "H", "H", "H", "H", "H", "H", "Ti", "Ti", "Ti", "Ti", "H", "H", "H", "H", "H", "H", "H", "H", "Ti", "Ti", "Ti", "Ti", "H", "H", "H", "H", "H", "H", "H", "H", "Ti", "Ti", "Ti", "Ti", "H", "H", "H", "H"], "cartesian_positions_angstrom": [[0.0, 9.102, -15.997], [1.634, 6.546, -15.962], [-1.634, 6.546, -15.961], [-0.0, 3.935, -15.978], [1.623, 4.737, -15.372], [-1.624, 4.738, -15.371], [-0.0, 7.33, -15.298], [-0.001, 2.271, -15.078], [-0.001, 5.544, -14.805], [1.678, 3.009, -14.71], [-1.679, 3.01, -14.713], [-0.0, 0.431, -14.712], [1.682, 4.548, -13.528], [-1.683, 4.548, -13.528], [-0.001, 7.257, -13.318], [-0.001, 2.623, -13.001], [-0.001, 5.381, -12.991], [-0.001, 0.483, -12.852], [1.472, 7.909, -12.182], [-1.474, 7.909, -12.182], [-0.001, 9.119, -12.054], [-1.514, 6.001, -11.785], [1.512, 6.001, -11.785], [1.586, 3.248, -10.189], [-1.587, 3.248, -10.189], [1.579, 5.199, -10.054], [-1.58, 5.199, -10.054], [-0.001, 2.592, -9.254], [-0.0, 7.799, -9.245], [-0.001, 0.64, -9.163], [-0.0, 5.847, -9.132], [-0.0, 8.433, -7.379], [-0.0, 3.233, -7.383], [-0.0, 10.388, -7.338], [-0.0, 5.19, -7.326], [1.596, 5.835, -6.42], [-1.596, 5.835, -6.42], [1.594, 7.79, -6.456], [-1.595, 7.79, -6.456], [1.595, 5.193, -4.594], [1.594, 3.236, -4.604], [-1.595, 5.193, -4.594], [-1.594, 3.236, -4.604], [0.0, 2.599, -3.682], [0.0, 0.642, -3.682], [0.0, 7.792, -3.682], [0.0, 5.836, -3.682], [0.0, 0.002, -1.841], [0.0, 8.433, -1.841], [0.0, 5.196, -1.841], [0.0, 3.239, -1.841], [1.594, 2.599, -0.92], [-1.594, 5.836, -0.92], [-1.594, 2.599, -0.92], [1.594, 5.836, -0.92], [-1.594, 5.196, 0.92], [-1.594, 3.239, 0.92], [1.594, 5.196, 0.92], [1.594, 3.239, 0.92], [0.0, 7.792, 1.841], [0.0, 5.836, 1.841], [0.0, 2.599, 1.841], [0.0, 0.642, 1.841], [0.0, 5.196, 3.682], [0.0, 3.239, 3.682], [0.0, 0.002, 3.682], [0.0, 8.433, 3.682], [-1.577, 2.599, 4.62], [1.582, 5.84, 4.574], [1.577, 2.599, 4.62], [-1.582, 5.84, 4.574], [1.549, 5.193, 6.397], [-1.548, 5.193, 6.397], [-1.536, 3.237, 6.494], [1.538, 3.237, 6.494], [0.001, 0.624, 7.167], [0.001, 7.781, 7.253], [0.001, 5.859, 7.352], [0.001, 2.561, 7.616], [0.002, 10.015, 8.752], [0.002, 8.115, 9.256], [0.002, 6.137, 9.375], [0.002, 2.778, 9.59], [1.703, 5.376, 9.773], [-1.699, 5.375, 9.772], [-1.478, 3.654, 10.718], [1.484, 3.654, 10.719], [0.004, 1.137, 10.896], [0.003, 4.557, 11.441], [-1.526, 7.084, 11.479], [1.536, 7.083, 11.482], [0.003, 9.599, 11.446], [-1.587, 3.642, 12.656], [1.598, 3.642, 12.656], [0.006, 6.235, 12.721], [0.006, 1.051, 12.752], [0.006, 4.482, 13.326], [0.006, 9.655, 13.288], [1.572, 7.066, 13.337], [-1.559, 7.068, 13.336], [1.606, 5.288, 13.99], [-1.594, 5.289, 13.991], [0.007, 7.91, 13.984], [0.007, 2.704, 14.013], [1.606, 7.028, 15.268], [0.009, 9.63, 15.238], [0.008, 4.43, 15.259], [-1.59, 7.026, 15.267], [0.008, 7.858, 15.898], [1.606, 5.256, 15.908], [-1.589, 5.253, 15.91], [0.01, 2.662, 15.913], [-1.587, 3.482, 16.561], [0.007, 0.883, 16.569], [0.011, 6.08, 16.569], [1.606, 3.487, 16.564], [0.009, 7.804, 17.822], [1.603, 5.213, 17.826], [-1.584, 5.209, 17.83], [0.009, 2.611, 17.828], [1.604, 3.419, 18.482], [-0.002, 6.047, 18.496], [0.02, 0.851, 18.494], [-1.585, 3.426, 18.476], [0.012, 9.46, 19.098], [1.604, 6.847, 19.144], [-1.586, 6.866, 19.174], [0.006, 4.266, 19.098]]}}, {"contact_face": "(101)", "contact_strains_percent": [4.3, -5.4], "area_angstrom2": 33.1, "formula": "H42Ga29N34Ti23", "electron_barrier_eV": 0.66, "hole_barrier_eV": 2.49, "interface_energy_J_per_m2": -0.26, "rough_electron_barriers_at_the_semiconductors_upper_and_lower_faces_from_the_field_in_its_middle_eV": [0.88, 0.45], "k_mesh": [6, 6, 1], "largest_force_eV_per_angstrom": 0.119, "relaxation_settled": true, "thickest_mixed_layer_angstrom": 0.5, "contact_atoms": 65, "contact_atoms_over_3.6_angstrom_from_the_semiconductors": 40, "structure_from_the_learned_potential": {"lattice_angstrom": [[3.188, 5.194, 0.0], [-3.188, 5.194, 0.0], [-0.014, 2.792, 36.294]], "species": ["H", "H", "H", "H", "Ti", "Ti", "Ti", "Ti", "H", "H", "H", "H", "H", "H", "H", "H", "Ti", "Ti", "Ti", "Ti", "H", "H", "N", "N", "N", "N", "Ga", "Ga", "Ga", "Ga", "N", "N", "N", "N", "Ga", "Ga", "N", "N", "Ga", "Ga", "Ga", "N", "Ga", "N", "Ga", "N", "Ga", "N", "Ga", "N", "Ga", "N", "Ga", "N", "Ga", "N", "Ga", "N", "Ga", "N", "Ga", "N", "Ga", "N", "Ga", "N", "Ga", "N", "Ga", "N", "Ga", "N", "Ga", "Ga", "N", "N", "N", "N", "Ga", "Ga", "Ga", "Ti", "N", "N", "N", "N", "Ti", "Ti", "H", "H", "H", "H", "H", "H", "H", "H", "Ti", "Ti", "Ti", "Ti", "H", "H", "H", "H", "H", "H", "H", "H", "Ti", "Ti", "Ti", "Ti", "H", "H", "H", "H", "H", "H", "H", "H", "Ti", "Ti", "Ti", "Ti", "H", "H", "H", "H"], "cartesian_positions_angstrom": [[1.6, 5.148, -15.995], [-1.588, 5.148, -15.995], [0.005, 2.546, -15.999], [0.005, 7.74, -15.999], [-1.591, 6.947, -15.339], [1.597, 6.947, -15.339], [0.004, 4.295, -15.315], [0.004, 9.489, -15.315], [0.004, 0.883, -14.755], [0.004, 6.077, -14.755], [1.599, 3.501, -14.685], [-1.59, 3.501, -14.685], [1.594, 7.085, -13.479], [-1.594, 7.085, -13.479], [0.003, 9.313, -13.347], [0.003, 4.119, -13.347], [0.004, 0.765, -12.911], [0.004, 5.959, -12.911], [-1.592, 3.409, -12.19], [1.597, 3.409, -12.19], [0.001, 7.59, -11.981], [0.001, 2.396, -11.981], [1.597, 5.371, -11.897], [-1.592, 5.371, -11.897], [1.593, 3.225, -10.153], [-1.595, 3.225, -10.153], [1.595, 5.183, -9.982], [-1.594, 5.183, -9.982], [0.0, 2.591, -9.234], [0.0, 7.785, -9.234], [0.0, 5.838, -9.157], [0.0, 0.644, -9.157], [-0.001, 3.226, -7.389], [-0.001, 8.42, -7.389], [-0.0, 5.18, -7.306], [-0.0, 10.374, -7.306], [-1.595, 5.829, -6.428], [1.594, 5.829, -6.428], [-1.594, 7.786, -6.445], [1.594, 7.786, -6.445], [1.594, 5.191, -4.578], [1.594, 3.236, -4.614], [-1.594, 5.191, -4.578], [-1.595, 3.236, -4.614], [0.0, 2.599, -3.682], [0.0, 0.642, -3.682], [0.0, 7.792, -3.682], [0.0, 5.836, -3.682], [0.0, 0.002, -1.841], [0.0, 8.433, -1.841], [0.0, 5.196, -1.841], [0.0, 3.239, -1.841], [1.594, 2.599, -0.92], [-1.594, 5.836, -0.92], [-1.594, 2.599, -0.92], [1.594, 5.836, -0.92], [-1.594, 5.196, 0.92], [-1.594, 3.239, 0.92], [1.594, 5.196, 0.92], [1.594, 3.239, 0.92], [0.0, 7.792, 1.841], [0.0, 5.836, 1.841], [0.0, 2.599, 1.841], [0.0, 0.642, 1.841], [0.0, 5.196, 3.682], [0.0, 3.239, 3.682], [0.0, 0.002, 3.682], [0.0, 8.433, 3.682], [-1.595, 2.601, 4.594], [1.592, 5.839, 4.597], [1.596, 2.601, 4.594], [-1.592, 5.839, 4.596], [1.604, 5.201, 6.414], [-1.603, 5.201, 6.414], [-1.597, 3.244, 6.458], [1.598, 3.244, 6.458], [0.0, 0.658, 7.312], [0.001, 5.84, 7.342], [0.001, 2.606, 7.361], [0.001, 7.82, 7.38], [0.001, 0.074, 9.158], [0.001, 5.282, 9.225], [-0.001, 3.316, 9.237], [-0.001, 8.517, 9.255], [1.601, 6.07, 9.819], [-1.6, 6.07, 9.82], [-1.582, 7.845, 10.331], [1.592, 7.844, 10.333], [-0.0, 2.16, 11.43], [0.0, 7.351, 11.432], [-1.537, 4.168, 11.442], [1.512, 4.168, 11.441], [0.001, 10.379, 12.526], [0.0, 5.197, 12.56], [-1.591, 7.743, 12.604], [1.592, 7.743, 12.604], [1.592, 4.347, 13.205], [-1.596, 4.347, 13.205], [-0.001, 1.75, 13.212], [-0.001, 6.954, 13.218], [-0.002, 3.521, 13.88], [-0.002, 8.722, 13.886], [1.594, 6.11, 13.886], [-1.597, 6.11, 13.886], [1.59, 4.357, 15.168], [-0.003, 1.764, 15.156], [-0.003, 6.958, 15.16], [-1.597, 4.357, 15.169], [-0.004, 3.536, 15.804], [1.591, 6.131, 15.804], [-1.598, 6.131, 15.804], [-0.004, 8.73, 15.805], [-0.004, 5.306, 16.463], [-1.599, 2.707, 16.461], [-1.599, 7.9, 16.461], [-3.193, 5.306, 16.463], [-0.005, 3.562, 17.727], [1.589, 6.158, 17.728], [-1.6, 6.158, 17.728], [-0.005, 8.756, 17.728], [-1.602, 2.738, 18.382], [-0.008, 5.336, 18.383], [-3.196, 5.336, 18.384], [-1.602, 7.932, 18.382], [-1.602, 4.506, 19.034], [-0.007, 7.105, 19.05], [-0.007, 1.911, 19.049], [1.587, 4.506, 19.034]]}, "structure_relaxed_in_r2scan": {"lattice_angstrom": [[3.188, 5.194, 0.0], [-3.188, 5.194, 0.0], [-0.006, 2.808, 36.29]], "species": ["H", "H", "H", "H", "Ti", "Ti", "Ti", "Ti", "H", "H", "H", "H", "H", "H", "H", "H", "Ti", "Ti", "Ti", "Ti", "H", "H", "N", "N", "N", "N", "Ga", "Ga", "Ga", "Ga", "N", "N", "N", "N", "Ga", "Ga", "N", "N", "Ga", "Ga", "Ga", "N", "Ga", "N", "Ga", "N", "Ga", "N", "Ga", "N", "Ga", "N", "Ga", "N", "Ga", "N", "Ga", "N", "Ga", "N", "Ga", "N", "Ga", "N", "Ga", "N", "Ga", "N", "Ga", "N", "Ga", "N", "Ga", "Ga", "N", "N", "N", "N", "Ga", "Ga", "Ga", "Ti", "N", "N", "N", "N", "Ti", "Ti", "H", "H", "H", "H", "H", "H", "H", "H", "Ti", "Ti", "Ti", "Ti", "H", "H", "H", "H", "H", "H", "H", "H", "Ti", "Ti", "Ti", "Ti", "H", "H", "H", "H", "H", "H", "H", "H", "Ti", "Ti", "Ti", "Ti", "H", "H", "H", "H"], "cartesian_positions_angstrom": [[1.596, 5.161, -16.008], [-1.593, 5.161, -16.009], [0.001, 2.557, -16.005], [0.001, 7.751, -16.004], [-1.593, 6.947, -15.345], [1.596, 6.947, -15.345], [0.001, 4.297, -15.308], [0.001, 9.491, -15.308], [0.001, 0.887, -14.753], [0.001, 6.081, -14.753], [1.595, 3.491, -14.702], [-1.593, 3.491, -14.702], [1.595, 7.035, -13.487], [-1.593, 7.035, -13.487], [0.001, 9.3, -13.335], [0.001, 4.106, -13.335], [0.001, 0.736, -12.893], [0.001, 5.93, -12.893], [-1.594, 3.419, -12.245], [1.595, 3.419, -12.245], [0.001, 7.595, -12.008], [0.001, 2.401, -12.008], [1.595, 5.394, -11.88], [-1.593, 5.394, -11.88], [1.594, 3.23, -10.165], [-1.594, 3.23, -10.165], [1.594, 5.175, -9.982], [-1.594, 5.175, -9.982], [0.0, 2.599, -9.251], [0.0, 7.792, -9.251], [0.0, 5.846, -9.148], [0.0, 0.652, -9.148], [0.0, 3.236, -7.384], [0.0, 8.43, -7.384], [0.0, 5.189, -7.313], [0.0, 10.383, -7.313], [-1.594, 5.836, -6.422], [1.594, 5.836, -6.422], [-1.594, 7.793, -6.451], [1.594, 7.793, -6.451], [1.594, 5.193, -4.585], [1.594, 3.238, -4.608], [-1.594, 5.193, -4.585], [-1.594, 3.238, -4.608], [0.0, 2.599, -3.682], [0.0, 0.642, -3.682], [0.0, 7.792, -3.682], [0.0, 5.836, -3.682], [0.0, 0.002, -1.841], [0.0, 8.433, -1.841], [0.0, 5.196, -1.841], [0.0, 3.239, -1.841], [1.594, 2.599, -0.92], [-1.594, 5.836, -0.92], [-1.594, 2.599, -0.92], [1.594, 5.836, -0.92], [-1.594, 5.196, 0.92], [-1.594, 3.239, 0.92], [1.594, 5.196, 0.92], [1.594, 3.239, 0.92], [0.0, 7.792, 1.841], [0.0, 5.836, 1.841], [0.0, 2.599, 1.841], [0.0, 0.642, 1.841], [0.0, 5.196, 3.682], [0.0, 3.239, 3.682], [0.0, 0.002, 3.682], [0.0, 8.433, 3.682], [-1.595, 2.595, 4.609], [1.591, 5.834, 4.585], [1.595, 2.595, 4.609], [-1.591, 5.834, 4.585], [1.599, 5.183, 6.414], [-1.6, 5.183, 6.414], [-1.598, 3.225, 6.462], [1.597, 3.225, 6.462], [-0.0, 0.64, 7.281], [-0.0, 5.808, 7.33], [-0.0, 2.586, 7.396], [-0.0, 7.787, 7.403], [-0.0, 0.019, 9.132], [-0.0, 5.268, 9.232], [-0.001, 3.31, 9.248], [-0.001, 8.476, 9.262], [1.617, 6.07, 9.737], [-1.618, 6.07, 9.737], [-1.582, 7.796, 10.377], [1.581, 7.796, 10.377], [-0.001, 2.017, 11.363], [-0.001, 7.171, 11.351], [-1.468, 4.259, 11.362], [1.463, 4.259, 11.362], [-0.002, 10.464, 12.429], [-0.002, 5.287, 12.483], [-1.589, 7.81, 12.505], [1.586, 7.81, 12.505], [1.596, 4.415, 13.117], [-1.6, 4.414, 13.117], [-0.002, 1.812, 13.161], [-0.002, 7.03, 13.161], [-0.002, 3.59, 13.801], [-0.002, 8.795, 13.818], [1.593, 6.174, 13.835], [-1.597, 6.174, 13.835], [1.589, 4.433, 15.115], [-0.003, 1.84, 15.128], [-0.003, 7.033, 15.131], [-1.595, 4.433, 15.115], [-0.003, 3.613, 15.762], [1.591, 6.199, 15.774], [-1.597, 6.199, 15.774], [-0.003, 8.806, 15.764], [-0.003, 5.372, 16.437], [-1.597, 2.776, 16.431], [-1.598, 7.97, 16.431], [-3.192, 5.372, 16.438], [-0.004, 3.614, 17.698], [1.591, 6.211, 17.703], [-1.598, 6.211, 17.703], [-0.004, 8.807, 17.701], [-1.598, 2.783, 18.361], [-0.004, 5.386, 18.366], [-3.192, 5.386, 18.367], [-1.598, 7.977, 18.361], [-1.598, 4.546, 19.011], [-0.004, 7.151, 19.031], [-0.004, 1.957, 19.031], [1.59, 4.546, 19.011]]}}], "notes_on_the_results": {"notes": ["in cells 1 and 2 one or more of the contact's atoms have at least four N neighbours, as in their nitride, which the mixed layer's thickness can miss; the barrier is that of this reacted interface", "in cells 1 and 2 the two interfaces together hold much more N than the semiconductor's formula gives, as the search could add and remove atoms; a real contact with less N to draw on could have another barrier", "at electron barriers under 0.29 eV the Fermi level is inside r²SCAN's own conduction band, whose electrons may hold the barrier up", "a negative interface energy may mean that the two crystals gain by reacting, or may come from where a free chemical potential was put in its range. The barrier is that of the arrangements found, and another search could give a different one", "the search could add or remove atoms at the chemical potentials given, as if from a reservoir, and the interface energy includes what that gained; had the two crystals been their only source, with pure elements left over, the same cells would give 0.93 J/m², or less if those elements reacted in turn", "the learned potential has this contact's own cell up to 6% from r²SCAN's, so its choice of cells, and the strain energy that the interface energy rests on, are less sure"]}, "run_times": ["structure search with the learned potential PET-MAD, 2 runs (128 atoms): 825 to 1,023 s each on 16 vCPUs (AMD EPYC).", "r²SCAN relaxation in our DFT code, 2 runs (128 atoms): 272 to 705 s each on 16 vCPUs (Intel Xeon).", "r²SCAN single point in our DFT code (128 atoms): 1,053 s on 16 vCPUs (Intel Xeon).", "r²SCAN single point in our DFT code (128 atoms): 169 s on 16 vCPUs (Intel Xeon)."]}